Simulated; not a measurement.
{"formula": "Sr2Pt5Ge4", "space_group": "Fmmm", "property": "electric field gradients and quadrupole couplings", "method": {"name": "r²SCAN", "program": "dft", "known_error": "These runs use's own PAW data, which differ from the ground state's."}, "notes": ["The gradients are for atoms at rest. Vzz is the tensor's principal value of largest size. A coupling is the size of eQVzz/h, for the isotope's tabulated quadrupole moment Q (Stone, IAEA, INDC(NDS)-0833, 2021). A site's number counts its element's sites in the structure's order.", "Spin–orbit coupling is left out, which can move the gradients at and beside Pt. In our tests it moved some heavy elements' by next to nothing, and Bi's in Bi₂Se₃ by over half."], "caution": "Some of these results are doubtful; see the notes after them.", "structure": {"cell": {"a": 5.599, "b": 10.414, "c": 15.157}, "sites": [["Sr", "8i", 0, 0, 0.3671], ["Pt", "4a", 0, 0, 0], ["Pt", "8e", 0.25, 0.25, 0], ["Pt", "8f", 0.25, 0.25, 0.25], ["Ge", "16m", 0, 0.162, 0.1258]], "relaxed_in": "r²SCAN", "starting_structure": "a calculated one from the Alexandria database"}, "values": {"sites": {"Sr": {"Vzz_1e21_V_per_m2": 2.69, "asymmetry": 0.92, "isotope": "87Sr", "quadrupole_coupling_size_MHz": 19.9, "highest_NQR_line_MHz": 3.07}, "Pt1": {"Vzz_1e21_V_per_m2": -3.83, "asymmetry": 0.38, "Vzz_axis": "along c"}, "Pt2": {"Vzz_1e21_V_per_m2": -10.3, "asymmetry": 0.54, "Vzz_axis": "at 64° to its shortest bond (to Ge)"}, "Pt3": {"Vzz_1e21_V_per_m2": 8.01, "asymmetry": 0.87, "Vzz_axis": "along b"}, "Ge": {"Vzz_1e21_V_per_m2": -8.79, "asymmetry": 0.53, "isotope": "73Ge", "quadrupole_coupling_size_MHz": 41.7, "highest_NQR_line_MHz": 6.79}}}, "ground_state": {"method": "r²SCAN", "program": "dft", "energy_above_hull_meV_per_atom": 81, "magnetic_order": "none"}, "notes_on_the_results": {"notes": ["At Pt1, a coarser mesh of k-points changes the gradient by 9%.", "By Löwdin's projections in the DFT code, Pt1's d orbitals hold 9.02 electrons, and dxy + dx²−y² − (dxz + dyz)/2 − dz² is +0.15, with z along the axis of Vzz; Pt2's d orbitals hold 8.98 electrons, and dxy + dx²−y² − (dxz + dyz)/2 − dz² is +0.02, with z along the axis of Vzz; Pt3's d orbitals hold 9.01 electrons, and dxy + dx²−y² − (dxz + dyz)/2 − dz² is −0.18, with z along the axis of Vzz. These counts move charge from anions to cations, so they compare only between sites with like neighbours, and to about 0.03 electron. A positive imbalance makes Vzz more positive, but uneven p orbitals, which aren't counted, often outweigh it.", "The gradient at Pt1, Pt2 and Pt3 is what is left of large parts that cancel.", "At Sr and Ge, a coarser mesh of k-points may change the gradient by up to a quarter, or by 0.04 × 10²¹ V/m² where it is small.", "We haven't compared a gradient at Pt1, Pt2 and Pt3 with measurement, so the known error doesn't cover it.", "Where the asymmetry is near 1, Vzz's sign and axis say little."]}, "run_times": {"this_property": ["r²SCAN single point with electric field gradients (11 atoms, 864 k-points): 3.1 min on 4 vCPUs (Intel Xeon).", "r²SCAN single point with electric field gradients on a coarser k-mesh as a check (11 atoms, 480 k-points): 62 s on 4 vCPUs (Intel Xeon).", "r²SCAN single point (11 atoms, 480 k-points): 9 s on 16 vCPUs (AMD EPYC).", "Together these used 19 vCPU-minutes."]}}